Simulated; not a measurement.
{"material": "amorphous SiO₂/largely crystalline HfO₂ with an oxide layer of 75% Ge and 25% Pm", "family": "dipole layers between amorphous silica and largely crystalline hafnia", "design": {"dopant": "Ge", "codopant": "Pm", "share": 25}, "added_cations_1e14_per_cm2": {"Ge": 5.44, "Pm": 1.81}, "method": "Learned potentials made this structure. NEP89 quenched the two films, and PET-MAD relaxed them, and then, with every mass set to 25 u, melted the middle of the stack at 5000 K, held it at 3200 K for 4.5 ps, cooled it to 1400 K in 9 ps and then to 100 K, and relaxed it. r²SCAN in our DFT code at 500 eV (PAW, Γ point, dipole correction) then relaxed it for up to 12 steps, towards 0.12 eV/Å. Atoms tagged 0 stayed where the potentials put them, and those tagged 2 moved as one body. The undoped stacks' and crystalline oxides' values were calculated beforehand in our DFT code, with the same PAW files. A threshold shift is the vacuum step of a blank, which is the same stack with a layer of HfO₂, less this stack's. The learned potential is poor for open 4f shells, so it melted La in place of Pm, and only the DFT relaxation tells the two apart. There Pm is trivalent, with its 4f electrons held in the core, so their levels are left out of the gap.", "check_against_measurements": "This method missed its check: for six elements, differences between mean shifts were 0.32 V off, where 0.25 was allowed and predicting no change gives 0.44. That supports a large change's direction, and not its size. The other quantities are unchecked. No measured shift was compared for Ge. No measured shift was compared for Pm.", "limits": "There is no silicon channel, gate metal or fixed charge, and the layer was put at the interface by hand. The potentials have no explicit long-range electrostatics. PET-MAD's energies favour large dipoles more than r²SCAN's do, so it probably exaggerates differences between layers. The slab's free faces can set its gap. The melt's height is fixed by an assumed volume for each oxide, which the added thickness mostly repeats.", "note": "This is one small glass. Its step scatters from glass to glass by 0.6 to 1.2 V, depending on the layer, so only the mean of many is a prediction. A state's shares are as our DFT code divides it among the atoms, and another division would give other shares.", "caution": "Some of these results are doubtful; see the notes after them.", "zero_of_the_shifts": "The blank only adds HfO₂ to HfO₂, which should shift nothing, yet its vacuum step lies 0.26 ± 0.05 V from that of the stack with no layer, for an unknown cause. So the zero of these shifts is unsure by about that much, and those from the blank were mostly more negative than the measured ones. This layer's mean shift is negative from the blank and positive from the stack with no layer, so the calculation doesn't show which way it moves a threshold.", "threshold_shift_of_all_cells_V": {"mean": -0.128, "standard_error": 0.075, "cells": 126, "mean_from_the_stack_with_no_layer": 0.147}, "r2SCAN": {"vacuum_step_hafnia_less_silica_eV": -2.337, "slab_gap_eV": 3.874, "highest_filled_state_shares": {"O": 0.96, "Si": 0.02, "Hf": 0.01, "Pm": 0.0, "Ge": 0.01}, "lowest_empty_state_shares": {"O": 0.59, "Si": 0.01, "Hf": 0.11, "Pm": 0.01, "Ge": 0.28}, "threshold_shift_V": 0.442, "largest_force_left_eV_per_angstrom": 0.09, "dopants": {"Ge": {"effective_coordination_number": 4.15, "oxygen_bond_angstrom": 1.779, "share_of_its_oxygens_on_Si": 0.18, "share_of_its_oxygens_on_Hf": 0.73}, "Pm": {"effective_coordination_number": 7.22, "oxygen_bond_angstrom": 2.462, "share_of_its_oxygens_on_Si": 0.17, "share_of_its_oxygens_on_Hf": 0.67}}, "Si_O_Si_bridges": 43, "oxygens_on_one_Si": 10, "O_O_bonds": 0}, "structure_from_the_learned_potentials": {"cell_angstrom": [10.5, 10.5, 29.0], "elements": "O O O O Si Si O Si Si Si Si O O Si O O O O Si O O O Si O O O Si Si O Si Si Si Si O O O O Si O O O Si O Si O O O O Si O O O O O O Si Si O Si O O O O O Si O O O O Si O O Hf O O O O O O O O O O O O O O Hf O Hf O Hf O O Hf O O O O O Hf Hf O Hf O O O O O Hf O Hf Hf Hf O Hf O Hf O Hf O O O O O O Hf Hf Hf O Hf O O O Hf Hf Hf O O O O Hf Hf O O O O Pm O O Ge O O Ge O O O Pm O O Ge O Ge Ge O Ge O", "tags": "11100110101111110100100100100100010101110111101110000011010011101010010111211112112221122211221212112121222222211222121212121112221211212112111211111111111111111111111", "positions_angstrom": [[1.372, 2.931, 9.815], [4.451, 6.174, 16.123], [3.786, 5.198, 12.708], [1.158, 9.436, 7.219], [10.282, 9.322, 8.025], [5.246, 4.679, 13.237], [3.154, 9.882, 12.978], [3.871, 9.848, 6.533], [8.87, 3.126, 14.4], [7.702, 5.45, 6.484], [3.688, 0.245, 9.422], [3.743, 6.799, 10.602], [1.605, 5.3, 11.128], [8.332, 9.087, 14.048], [5.023, 8.096, 12.59], [8.293, 3.095, 12.903], [6.388, 6.367, 6.285], [10.302, 1.074, 10.882], [8.786, 3.986, 8.877], [4.925, 8.612, 6.363], [10.189, 4.71, 9.255], [4.45, 1.598, 8.854], [5.206, 7.167, 7.046], [8.253, 9.853, 10.931], [5.641, 7.363, 8.611], [8.546, 9.056, 5.445], [6.367, 7.199, 12.499], [4.771, 2.083, 7.341], [7.656, 3.997, 5.75], [1.211, 4.525, 9.754], [1.164, 9.407, 5.607], [3.706, 4.853, 7.941], [9.131, 0.048, 5.848], [4.849, 4.974, 9.141], [3.899, 6.18, 7.006], [8.021, 3.75, 10.282], [9.299, 10.493, 7.478], [7.337, 3.136, 11.603], [5.874, 10.407, 12.593], [0.85, 2.656, 16.813], [9.624, 7.906, 7.564], [9.884, 9.994, 10.917], [1.966, 10.223, 16.357], [7.345, 0.22, 11.995], [4.452, 9.885, 10.57], [0.422, 7.996, 5.199], [2.274, 0.585, 10.117], [6.356, 6.579, 10.982], [5.164, 6.426, 9.861], [3.931, 3.467, 7.109], [6.352, 2.299, 7.209], [4.395, 0.877, 6.298], [0.125, 0.099, 5.141], [2.744, 9.601, 5.348], [0.175, 9.307, 12.138], [1.308, 1.68, 10.795], [9.46, 7.758, 5.929], [7.708, 7.987, 13.005], [7.792, 2.586, 6.555], [8.871, 6.288, 5.708], [5.943, 3.84, 12.027], [7.116, 1.598, 11.227], [6.206, 5.98, 13.544], [8.246, 1.367, 5.566], [4.533, 9.595, 12.178], [8.867, 2.793, 7.766], [3.525, 2.179, 17.17], [2.251, 5.004, 8.64], [7.91, 5.144, 8.09], [2.815, 6.178, 11.814], [3.472, 9.816, 8.121], [10.457, 9.291, 9.595], [9.577, 4.166, 19.78], [1.493, 7.759, 15.588], [1.479, 9.466, 23.856], [7.352, 9.114, 15.36], [0.423, 7.55, 18.134], [9.123, 6.786, 16.203], [3.79, 10.334, 18.127], [6.722, 5.968, 23.859], [2.154, 5.219, 16.023], [6.735, 0.24, 17.765], [1.794, 7.716, 22.039], [9.537, 9.471, 23.806], [9.533, 5.975, 23.813], [5.22, 3.926, 14.651], [1.192, 0.824, 18.564], [5.574, 0.718, 23.427], [4.324, 4.225, 21.846], [8.166, 5.971, 22.337], [8.337, 9.658, 20.074], [9.575, 7.82, 19.665], [4.324, 0.718, 21.841], [7.049, 4.22, 22.043], [3.836, 3.947, 16.088], [7.048, 0.719, 22.043], [3.317, 5.954, 20.268], [4.28, 5.978, 23.804], [8.306, 2.468, 20.155], [0.019, 3.456, 14.181], [5.578, 4.22, 23.43], [4.499, 0.718, 19.792], [7.048, 7.72, 22.045], [4.667, 4.33, 19.541], [1.797, 0.718, 22.039], [9.576, 0.72, 21.853], [9.536, 2.469, 23.808], [6.723, 9.47, 23.859], [1.794, 4.222, 22.033], [2.912, 9.467, 22.323], [4.281, 9.471, 23.796], [9.956, 0.817, 19.753], [1.795, 2.888, 18.618], [0.331, 0.718, 23.434], [9.575, 4.222, 21.854], [5.573, 7.719, 23.431], [5.818, 3.837, 17.538], [0.332, 4.218, 23.434], [5.63, 6.087, 19.17], [0.329, 7.717, 23.437], [3.033, 9.344, 20.178], [1.478, 5.964, 23.857], [0.4, 2.568, 20.136], [1.478, 2.472, 23.85], [3.286, 4.316, 18.203], [0.792, 0.736, 14.382], [10.434, 0.97, 16.333], [2.914, 5.969, 22.326], [8.164, 9.47, 22.335], [4.281, 2.47, 23.795], [7.321, 2.489, 18.271], [6.722, 2.469, 23.854], [8.863, 1.801, 15.351], [5.736, 2.287, 19.58], [8.166, 2.469, 22.333], [1.75, 9.358, 18.482], [2.913, 2.471, 22.321], [5.79, 8.403, 17.468], [3.21, 2.347, 20.121], [9.576, 7.716, 21.853], [10.1, 9.621, 17.138], [4.315, 7.561, 19.658], [1.447, 8.996, 13.557], [4.323, 7.718, 21.843], [4.83, 0.076, 15.533], [7.998, 7.829, 18.422], [8.296, 4.341, 15.279], [6.828, 5.944, 16.816], [9.862, 8.774, 14.598], [3.039, 7.681, 17.976], [7.001, 9.21, 18.852], [2.125, 7.306, 12.762], [8.846, 6.002, 20.239], [2.832, 6.779, 16.453], [1.835, 2.195, 12.221], [2.779, 2.846, 14.745], [0.633, 4.596, 18.661], [10.36, 4.8, 16.392], [8.393, 4.19, 18.111], [5.641, 9.345, 19.961], [10.268, 8.065, 16.354], [0.349, 9.42, 19.966], [3.458, 0.572, 16.548], [6.094, 9.732, 16.371], [9.086, 1.387, 18.008], [1.387, 2.32, 13.887], [8.283, 0.043, 13.332]]}, "structure_after_r2SCAN": {"cell_angstrom": [10.5, 10.5, 29.0], "elements": "O O O O Si Si O Si Si Si Si O O Si O O O O Si O O O Si O O O Si Si O Si Si Si Si O O O O Si O O O Si O Si O O O O Si O O O O O O Si Si O Si O O O O O Si O O O O Si O O Hf O O O O O O O O O O O O O O Hf O Hf O Hf O O Hf O O O O O Hf Hf O Hf O O O O O Hf O Hf Hf Hf O Hf O Hf O Hf O O O O O O Hf Hf Hf O Hf O O O Hf Hf Hf O O O O Hf Hf O O O O Pm O O Ge O O Ge O O O Pm O O Ge O Ge Ge O Ge O", "tags": "11100110101111110100100100100100010101110111101110000011010011101010010111211112112221122211221212112121222222211222121212121112221211212112111211111111111111111111111", "positions_angstrom": [[1.298, 2.876, 9.734], [4.516, 5.791, 15.982], [3.835, 5.044, 12.657], [1.158, 9.436, 7.219], [10.282, 9.322, 8.025], [5.3, 4.511, 13.14], [3.26, 9.777, 12.957], [3.871, 9.848, 6.533], [8.87, 2.917, 14.366], [7.702, 5.45, 6.484], [3.727, 0.226, 9.422], [3.791, 6.718, 10.597], [1.638, 5.201, 11.122], [8.45, 8.866, 13.943], [5.14, 8.001, 12.541], [8.305, 2.926, 12.873], [6.388, 6.367, 6.285], [10.353, 0.973, 10.941], [8.786, 3.986, 8.877], [4.925, 8.612, 6.363], [10.182, 4.728, 9.254], [4.45, 1.598, 8.854], [5.206, 7.167, 7.046], [8.358, 9.697, 10.905], [5.641, 7.363, 8.611], [8.546, 9.056, 5.445], [6.444, 7.048, 12.433], [4.771, 2.083, 7.341], [7.656, 3.997, 5.75], [1.202, 4.484, 9.727], [1.164, 9.407, 5.607], [3.706, 4.853, 7.941], [9.131, 0.048, 5.848], [4.879, 4.935, 9.103], [3.899, 6.18, 7.006], [8.069, 3.673, 10.279], [9.299, 10.493, 7.478], [7.38, 2.982, 11.547], [5.979, 10.302, 12.562], [0.885, 2.295, 16.656], [9.624, 7.906, 7.564], [9.989, 9.878, 10.93], [2.064, 9.895, 15.959], [7.448, 0.074, 11.948], [4.516, 9.847, 10.545], [0.422, 7.996, 5.199], [2.325, 0.564, 10.137], [6.417, 6.45, 10.918], [5.199, 6.373, 9.827], [3.931, 3.467, 7.109], [6.352, 2.299, 7.209], [4.395, 0.877, 6.298], [0.125, 0.099, 5.141], [2.744, 9.601, 5.348], [0.292, 9.153, 12.116], [1.317, 1.648, 10.747], [9.46, 7.758, 5.929], [7.831, 7.776, 12.902], [7.792, 2.586, 6.555], [8.871, 6.288, 5.708], [5.973, 3.678, 11.92], [7.224, 1.442, 11.154], [6.253, 5.816, 13.468], [8.246, 1.367, 5.566], [4.631, 9.504, 12.139], [8.867, 2.793, 7.766], [3.634, 1.809, 16.983], [2.251, 5.004, 8.64], [7.91, 5.144, 8.09], [2.87, 6.057, 11.786], [3.472, 9.816, 8.121], [10.556, 9.255, 9.576], [9.7, 3.753, 19.585], [1.593, 7.428, 15.475], [1.62, 9.046, 23.648], [7.506, 8.837, 15.273], [0.508, 7.078, 17.954], [9.236, 6.412, 16.008], [3.838, 9.941, 17.872], [6.862, 5.548, 23.65], [2.172, 4.851, 15.909], [6.799, -0.148, 17.628], [1.934, 7.296, 21.831], [9.678, 9.051, 23.598], [9.674, 5.555, 23.605], [5.305, 3.672, 14.506], [1.312, 0.42, 18.324], [5.715, 0.298, 23.219], [4.465, 3.806, 21.638], [8.307, 5.552, 22.128], [8.461, 9.242, 19.867], [9.688, 7.396, 19.461], [4.464, 0.298, 21.633], [7.19, 3.8, 21.835], [3.917, 3.62, 15.929], [7.189, 0.3, 21.834], [3.464, 5.549, 20.069], [4.42, 5.558, 23.596], [8.417, 2.063, 19.951], [0.026, 3.282, 14.187], [5.718, 3.8, 23.222], [4.597, 0.299, 19.56], [7.188, 7.3, 21.837], [4.814, 3.933, 19.322], [1.938, 0.298, 21.83], [9.717, 0.3, 21.644], [9.676, 2.05, 23.599], [6.863, 9.05, 23.65], [1.935, 3.802, 21.825], [3.052, 9.048, 22.114], [4.421, 9.051, 23.588], [10.09, 0.381, 19.551], [1.906, 2.492, 18.426], [0.472, 0.298, 23.225], [9.716, 3.802, 21.645], [5.714, 7.299, 23.223], [5.941, 3.491, 17.392], [0.473, 3.799, 23.226], [5.765, 5.705, 18.954], [0.47, 7.297, 23.229], [3.163, 8.957, 19.968], [1.619, 5.545, 23.649], [0.514, 2.141, 19.924], [1.619, 2.052, 23.642], [3.39, 3.928, 18.039], [0.752, 0.58, 14.186], [10.484, 0.627, 16.159], [3.055, 5.55, 22.117], [8.305, 9.05, 22.127], [4.422, 2.051, 23.587], [7.44, 2.083, 18.073], [6.863, 2.05, 23.646], [8.861, 1.585, 15.314], [5.845, 1.87, 19.364], [8.307, 2.05, 22.125], [1.836, 8.955, 18.26], [3.054, 2.051, 22.112], [5.893, 7.994, 17.272], [3.316, 1.912, 19.919], [9.717, 7.297, 21.644], [10.333, 9.238, 17.046], [4.434, 7.164, 19.45], [1.569, 8.873, 13.552], [4.464, 7.298, 21.635], [4.954, -0.264, 15.346], [8.094, 7.4, 18.236], [8.297, 4.117, 15.258], [6.944, 5.549, 16.683], [9.971, 8.568, 14.531], [3.131, 7.299, 17.806], [7.11, 8.796, 18.661], [2.235, 7.184, 12.761], [8.956, 5.585, 20.04], [2.896, 6.397, 16.289], [1.842, 2.254, 12.139], [2.842, 2.531, 14.635], [0.758, 4.214, 18.499], [10.421, 4.454, 16.325], [8.541, 3.79, 17.917], [5.756, 8.934, 19.772], [10.371, 7.689, 16.201], [0.483, 8.994, 19.774], [3.54, 0.227, 16.299], [6.167, 9.365, 16.217], [9.175, 0.941, 17.837], [1.394, 2.166, 13.793], [8.384, -0.152, 13.29]]}, "notes_on_the_results": {"known_limit": "Where our DFT code holds a lanthanide's 4f shell in the core, it uses pslibrary's PAW files with an added f projector. That projector was set by agreement with VASP, so a repeat in VASP isn't wholly independent. "}, "run_times": ["melt and quench of 2 cells with the learned potential PET-MAD, 64 runs (167 atoms): 2,065 to 4,726 s each on 4 vCPUs (AMD EPYC, Intel Xeon).", "r²SCAN relaxation in our DFT code, 127 runs (167 atoms): 105 to 1,175 s each on 16 vCPUs (AMD EPYC, Intel Xeon).", "HSE06 single point in our DFT code, 4 runs (167 atoms): 451 to 855 s each on 16 vCPUs (AMD EPYC)."]}